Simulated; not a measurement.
{"formula": "SrB4O6F2", "space_group": "P-1", "property": "effective masses", "method": {"name": "r²SCAN without spin–orbit coupling or phonons, as the bare bands' conductivity masses, averaged over each edge's carriers at 300 K", "program": "The DFT code and BoltzTraP2 26.3.1", "known_error": "We have no test on bands as narrow as its holes', whose masses depend strongly on the functional, and whose real carriers often hop as small polarons, while in our tests the electrons' masses of 12 semiconductors were 8% off HSE06's."}, "notes": ["A carrier's mass is the harmonic mean over directions.", "The distance to the next band is the least at one k-point, among the states within 0.1 eV of the edge.", "Values are capped at 50 mₑ. A heavier mass is only rough, and the interpolation's noise can make it far too light.", "Coordinates of k are in the reciprocal axes of the conventional cell.", "The remaining notes are on the crystal's structure and ground state.", "The gap in r²SCAN is typically 20 to 30% too narrow, by our tests."], "structure": {"cell": {"a": 6.485, "b": 6.56, "c": 9.236, "alpha": 68.4, "beta": 77.26, "gamma": 60.6}, "sites": [["Sr", "2i", 0.2064, 0.1218, 0.2667], ["B", "2i", 0.1245, 0.2281, 0.7298], ["B", "2i", 0.3178, 0.5959, 0.2801], ["B", "2i", 0.2897, 0.4318, 0.8282], ["B", "2i", 0.3492, 0.8073, 0.6997], ["O", "2i", 0.0837, 0.762, 0.2966], ["O", "2i", 0.1142, 0.4238, 0.7556], ["O", "2i", 0.2243, 0.6831, 0.8093], ["O", "2i", 0.3286, 0.0196, 0.7294], ["O", "2i", 0.3937, 0.3515, 0.3146], ["O", "2i", 0.4688, 0.6987, 0.2307], ["F", "2i", 0.2545, 0.892, 0.5452], ["F", "2i", 0.279, 0.3021, -0.008]], "relaxed_in": "r²SCAN", "starting_structure": "a calculated one from the Open Quantum Materials Database"}, "values": {"electron_mass_mₑ": 0.65, "electron_masses_by_direction_mₑ": {"at 4° from the normal to the ab plane": 0.53, "at 5° from a": 0.73, "at 19° from the normal to the ac plane": 0.76}, "electron_density_of_states_mass_mₑ": 0.65, "effective_density_of_conduction_states_at_300_K_per_cm3": 1.3e+19, "conduction_bottom_at": "Γ", "distance_to_the_next_conduction_band_eV": 1.46, "hole_mass_mₑ": 18, "hole_masses_by_direction_mₑ": {"at 5° from b": 9.2, "at 5° from the normal to the bc plane": 22, "at 2° from the normal to the ab plane": "over 50"}, "hole_density_of_states_mass_mₑ": 19, "effective_density_of_valence_states_at_300_K_per_cm3": 2.1e+21, "valence_top_at": "near k = (0.28, 0.42, 0.18)", "distance_to_the_next_valence_band_eV": 0.0}, "ground_state": {"method": "r²SCAN", "program": "dft", "energy_above_hull_meV_per_atom": 4, "magnetic_order": "none"}, "notes_on_the_results": {"notes": ["Holes, whose edge lies at a point near k = (0.28, 0.42, 0.18): 9.16 mₑ at 5° from b, 21.7 at 5° from the normal to the bc plane and 79 at 2° from the normal to the ab plane, with a harmonic mean of 17.9. Their density-of-states mass, with all bands and valleys, is 19.1 mₑ. At the edge's own wavevector, the next band lies 0.04 eV lower. Among the states within 0.1 eV of the edge, that vertical distance falls to zero."]}, "run_times": {"this_property": ["r²SCAN single point with band energies, 5 runs (26 atoms, 32 k-points): from 17 s (bands at 99 k-points) to 32 s (bands at 320 k-points) on 16 vCPUs (AMD EPYC), summing to 2.0 min.", "r²SCAN single point with band energies (26 atoms, 32 k-points, bands at 1 k-point): 15 s on 4 vCPUs (AMD EPYC).", "BoltzTraP2, band interpolation and Boltzmann transport (26 atoms, 5 bands, 628 irreducible k-points): 8 s on 4 vCPUs (AMD EPYC).", "Together these used 34 vCPU-minutes."]}}